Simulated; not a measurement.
{"formula": "Ba3RhAu", "space_group": "P2_1/m", "property": "Mössbauer parameters", "of": {"nucleus": "197Au"}, "method": {"name": "r²SCAN", "program": "dft", "known_error": "Those of linear gold(I) were 11 to 38% too small, and those of square-planar gold(III) up to 1.9 mm/s off, most of all where the measured one is near zero."}, "notes": ["Spin–orbit coupling is left out, which can move the gradients at and beside Au. In our tests it moved some heavy elements' by next to nothing, and Bi's in Bi₂Se₃ by over half.", "Where the asymmetry is near 1, the signs and Vzz's axis say little.", "The line was fitted to shifts from −1.47 to +2.45 mm/s, so one outside that range may be further off."], "structure": {"cell": {"a": 9.309, "b": 4.418, "c": 9.603, "beta": 103.23}, "sites": [["Ba", "2e", 0.0666, 0.25, 0.3379], ["Ba", "2e", 0.2521, 0.25, 0.977], ["Ba", "2e", 0.6076, 0.25, 0.3604], ["Rh", "2e", 0.1828, 0.25, 0.6874], ["Au", "2e", 0.6783, 0.25, 0.7387]], "relaxed_in": "r²SCAN", "starting_structure": "a calculated one from the Alexandria database"}, "values": {"sites": {"Au": {"isomer_shift_mm_per_s": null, "quadrupole_splitting_mm_per_s": 0.71, "Vzz_1e21_V_per_m2": 5.86, "asymmetry": 0.98}}}, "ground_state": {"method": "r²SCAN", "program": "dft", "energy_above_hull_meV_per_atom": 33, "magnetic_order": "none"}, "notes_on_the_results": {"notes": ["The parameters are for atoms at rest. Velocities are for the γ ray of 77.3 keV. The splitting has the sign of eQVzz, for the ground level's tabulated quadrupole moment Q of +547 mb (Stone, IAEA, INDC(NDS)-0833, 2021).", "At Au the isomer shift comes out as +7.80 mm/s.", "At Au the asymmetry is so near 1 that the quadrupole splitting and Vzz have no sign.", "By Löwdin's projections in the DFT code, Au's d orbitals hold 9.75 electrons, and dxy + dx²−y² − (dxz + dyz)/2 − dz² is +0.01, with z along the axis of Vzz. These counts move charge from anions to cations, so they compare only between sites with like neighbours, and to about 0.03 electron. A positive imbalance makes Vzz more positive, but uneven p orbitals, which aren't counted, often outweigh it.", "The isomer shift is against a source in Pt, from the density at the nucleus by a straight line that is fitted to the measured shifts of 12 sites. It misses those by nearly a fifth of their range, so the shift isn't given as a value."]}, "run_times": {"this_property": ["r²SCAN single point with electric field gradients (10 atoms, 1,078 k-points): 72 s on 16 vCPUs (Intel Xeon).", "r²SCAN single point with electric field gradients on a coarser k-mesh as a check (10 atoms, 480 k-points): 94 s on 4 vCPUs (Intel Xeon).", "r²SCAN single point (10 atoms, 240 k-points): 26 s on 16 vCPUs (AMD EPYC).", "Together these used 32 vCPU-minutes."]}}